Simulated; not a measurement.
{"formula": "Cu2ZnSnSe3S", "space_group": "Cm", "property": "lattice thermal conductivity", "of": {"temperature_K": 600}, "method": {"name": "the phonons' Boltzmann equation with three-phonon, four-phonon and isotope scattering but none by electrons, and wave-like tunnelling between branches, on forces from r²SCAN", "program": "The DFT code, phono3py 4.13 and FourPhonon 1.3, with our own scripts for the force constants", "known_error": "In our tests near 300 K, some in PBEsol, crystals that were too anharmonic for this method or had imaginary modes came out at 0.3 to 4 times the measured value."}, "notes": ["Se and S are ordered here on sites with like surroundings, over which a real sample may mix them at random. The conductivity is the ordered model's. Scattering by disorder is left out, so the disordered alloy's may be several times lower, above all where it mixes unlike masses.", "In r²SCAN the crystal has no gap, or one of under 0.1 eV. Heat that electrons carry, which is most of a good metal's, is left out, and so is their scattering of phonons. In our test, InAs, InSb and black phosphorus, whose calculated gaps are under 0.1 eV, came within 13% of their measured conductivities. Cu, TiC and θ-TaN came within 15% of the lattice's part in published calculations that have that scattering, but W was 4 times as high. Al was about 2 to 3.5 times as high as published even without it. TiN, HfN, TaC and NbC, which were checked for their high values, were 4 to 9 times as high as published lattice parts.", "An element's sites are numbered in the order in which the structure lists them.", "The supercells' electrons are smeared by 0.2 eV, which weakens any anomaly that comes from the Fermi surface.", "Wavevectors q are in the reciprocal axes of the conventional cell.", "The values leave out spin–orbit coupling.", "The remaining notes are on the crystal's structure and ground state.", "r²SCAN puts Cu's and Ag's filled d levels too high, so such a compound's gap is typically 0.6 to 1.1 eV too narrow, and can close."], "caution": "Some of these results are doubtful; see the notes after them.", "values": {"conductivity_W_per_m_K": null}, "structure": {"cell": {"a": 7.919, "b": 7.966, "c": 6.894, "beta": 125.12}, "sites": [["Cu", "4b", 0, 0.2357, 0], ["Zn", "2a", -0.0032, 0, 0.4789], ["Sn", "2a", 0.4885, 0, 0.4852], ["Se", "2a", 0.615, 0, 0.2141], ["Se", "4b", 0.1282, 0.24, 0.7553], ["S", "2a", 0.1062, 0, 0.2249]], "relaxed_in": "r²SCAN", "starting_structure": "a calculated one from the Materials Project"}, "ground_state": {"method": "r²SCAN", "program": "dft", "energy_above_hull_meV_per_atom": 20, "magnetic_order": "none"}, "notes_on_the_results": {"notes": ["The conductivity isn't settled, since in displacements as large as thermal motion's at 600 K the cubic forces are 31.8% of the harmonic ones, and we trust force constants of the lattice at rest only up to 30%. Its phonons' widths are on average 7.5% of their frequencies. The fitted force constants give no imaginary phonon.", "The solution itself came to 3.02 W/(m K), as a mean over directions. That and the figures below may be far off, and count as no values. In our tests, crystals that were too anharmonic mostly came out at 0.4 to 0.9 times their measured conductivities, but CuI at 4 times. The force constants were fitted to the forces in 178 randomly displaced supercells, without the long-range forces of Born charges, which need a gap.", "By direction, the solution came to 3.01 W/(m K) along a, 3.09 along b and 2.96 along c.", "The heat capacity is 1.84 MJ/(m³ K). In displacements as large as classical thermal motion's, the cubic forces are 32% of the harmonic ones. The strongest bonds set that figure, which says little of a loosely held atom. Over all the modes, most of which carry little heat, the phonons' widths are on average 7.5% of their frequencies, and would be 3.9% without four-phonon scattering. Four-phonon collisions make 25% of the scattering of those that carry the heat.", "Half of the heat is carried by phonons below 29 cm⁻¹, and nine tenths below 68, in a spectrum that reaches 315 and whose widest gap runs from 234 to 282. Half is carried by free paths of over 110 nm, in modes that hold 0.28% of the heat capacity. Half is carried by phonons that are faster than 2.3 km/s, and half by those that live longer than 45 ps. These medians follow whichever modes still carry the heat, so more scattering can raise them.", "By frequency, 23% of the heat is carried below 20 cm⁻¹, and from there, in steps of 10 cm⁻¹, the shares are 30, 20, 8, 6, 4, 4 and 2%, with 4% above 90. By branch, counted from the lowest at each wavevector, the first 6 carry 34, 27, 27, 1, 2 and 3%, and the other 18 together 7%.", "These are the 8 modes with the largest shares of the heat on this mesh of 1,458 wavevectors, each with its number of equivalent wavevectors, its frequency, speed and lifetime, and their joint share: branch 3 at q = (0, 1/9, 0), ×2, 21 cm⁻¹, 4.5 km/s, 110 ps, 4.0%; branch 3 at q = (1/9, 1/9, −1/9), ×4, 32 cm⁻¹, 4.2 km/s, 51 ps, 3.2%; branch 3 at q = (1/9, 0, −1/9), ×2, 26 cm⁻¹, 4.5 km/s, 69 ps, 3.0%; branch 3 at q = (0, 0, 1/9), ×2, 27 cm⁻¹, 4.0 km/s, 82 ps, 2.9%; branch 3 at q = (1/9, 0, 0), ×2, 26 cm⁻¹, 4.5 km/s, 61 ps, 2.8%; branch 3 at q = (1/9, 1/9, 0), ×4, 32 cm⁻¹, 4.2 km/s, 39 ps, 2.5%; branch 1 at q = (1/9, 1/9, −1/9), ×4, 15 cm⁻¹, 2.5 km/s, 100 ps, 2.2%; branch 1 at q = (1/9, 1/9, 0), ×4, 15 cm⁻¹, 2.5 km/s, 99 ps, 2.2%. The modes nearest Γ also stand for the longer waves that the mesh misses, so their shares, and those of the lowest frequencies, depend on the mesh. The four-phonon rates are sampled at random, so the lifetime and share of a mode that is scattered mostly that way can be far off.", "It would be 34% higher without four-phonon scattering, the same with one isotope of each element, and the same by relaxation times, which treat every collision as resisting the flow. Tunnelling between modes gives 6% of it, or 0.17 W/(m K), which is left out of the shares of the heat above. Our own correction for the longest sound waves, which phono3py's mesh samples poorly, gives 16% of the conductivity. In grains of 100 nm, whose walls scatter every phonon, it is 1.62 W/(m K), or 54% as much. That includes 0.18 W/(m K) of tunnelling, which was calculated again with the walls' scattering added to the modes' widths. Of the heat in those grains, tunnelling aside, half is carried below 38 cm⁻¹ and nine tenths below 82, and the lowest three branches carry 77%. With tunnelling, the conductivity within such a grain is 1.69 W/(m K) along a, 1.72 along b and 1.50 along c. Tunnelling isn't calculated again for the mean values without four-phonon scattering and with one isotope of each element, but is held at 0.17 W/(m K).", "By the fitted force constants, the lowest optical mode at Γ is 62 cm⁻¹, moving the atoms mostly along a, with 33% of its kinetic energy on Cu, 29% on Se (18% on Se2 and 11% on Se1), 20% on Sn and 16% on Zn; and the lowest mode of the waves that double the cell, at q = (1, 0, 1/2), is 46 cm⁻¹, moving the atoms mostly along a, with 54% of its kinetic energy on Cu and 46% on Se (46% on Se2). A mode can be low because its atoms are heavy, so these shares needn't show which atom is held most loosely.", "At 600 K its phonons are strongly damped. Heat then also shifts their frequencies, which is left out, and can change the value by a third or more.", "A separate calculation of its harmonic spectrum, by frozen waves, found no imaginary mode at its own wavevectors."]}, "run_times": {"this_property": ["Drawing of randomly displaced supercells: 2 s on 4 vCPUs (AMD EPYC).", "r²SCAN single point, 182 runs: from 11 s (24 atoms, 40 k-points) to 53 s (40 atoms, 60 k-points) on 16 vCPUs (AMD EPYC), summing to 78 min.", "phono3py and FourPhonon, phonon Boltzmann transport with three-phonon scattering and randomly sampled four-phonon processes, after a fit of force constants to given forces (8 atoms, 1,458 three-phonon q-points): 4.0 min on 16 vCPUs (Intel Xeon).", "Together these used 22 vCPU-hours."]}}